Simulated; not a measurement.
{"formula": "NaMgF3", "space_group": "Pm-3m", "property": "band gap", "method": {"name": "HSE06, without phonons or spin–orbit coupling, but for the values that name the coupling", "program": "dft"}, "notes": ["The remaining notes are on the crystal's structure and ground state.", "A real form can lie above another if it is made at high pressure or temperature. DFT can also misrank two forms, as r²SCAN puts rutile above anatase, and hcp Co above bcc."], "structure": {"cell": {"a": 3.887}, "sites": [["Na", "1a", 0, 0, 0], ["Mg", "1b", 0.5, 0.5, 0.5], ["F", "3c", 0, 0.5, 0.5]], "relaxed_in": "r²SCAN", "starting_structure": "a calculated one from the Materials Project"}, "values": {"band_gap_eV": 8.35, "gap_type": "indirect", "valence_top_at": "R", "conduction_bottom_at": "Γ", "least_direct_gap_eV": 8.8, "least_direct_gap_at": "Γ", "band_gap_with_spin_orbit_eV": 8.34}, "ground_state": {"method": "r²SCAN", "program": "dft", "energy_above_hull_meV_per_atom": 50, "band_gap_eV": 7.07, "magnetic_order": "none"}, "notes_on_the_results": {"notes": ["The gap with spin–orbit coupling is HSE06's, less the 0.01 eV that the coupling takes from the gap in r²SCAN on this structure.", "The remaining notes are on the crystal's structure and ground state.", "The crystal lies 50 meV per atom above another structure of this formula, a measured one (COD 9010943) in space group Pnma."], "on_the_method": {"known_error": "In our tests on 19 halides to which it gave over 6 eV, HSE06 was 2 eV narrower than the measured gap on average."}}, "run_times": {"this_property": ["HSE06 single point with band energies (5 atoms, 5×5×5 k-mesh, bands at 2 k-points): 6 s on 16 vCPUs (Intel Xeon 6975P-C).", "r²SCAN+SOC single point with band energies (5 atoms, 256 k-points, with a search for the band edges over many further k-points): 5 s on 4 vCPUs (AMD EPYC).", "Together these used 1.9 vCPU-minutes.", "Of these, the runs added for a study of the band edges with spin–orbit coupling (methods run: r²SCAN+SOC) used 20 vCPU-seconds.", "A calculation may also rest on runs that weren't added for it."]}}